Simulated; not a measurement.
{"formula": "BaCoSiO4", "space_group": "P6_3", "property": "orbital make-up of the electronic states", "method": {"name": "r²SCAN+U (U = 2.3 eV on Co), with Löwdin's projections of the states", "program": "our DFT code", "known_error": "In our tests on eleven compounds of Cr to Ni, VASP's U, which acts on other orbitals than our DFT code's, gave the d states 1 to 9 points more of the valence edge, in one made the lowest empty state another band's, and moved the d states' centre up by up to 0.4 eV and the anion's p down by up to 0.6 in the five where those were compared, while another choice of orbitals often changes a share by 10 to 60% of itself."}, "notes": ["Our DFT code projects the states on free atoms' orbitals, made orthogonal by Löwdin's method, and our own script averages over energy, so counts and shares are approximate.", "A shell's centre is the mean energy of the middle 80% of its filled states, over all its element's atoms, and its marks are the means around their 10% and 90% points. Its count includes its share of the bonds, so a formally empty shell has one too.", "What a shell has below the lowest energy that is counted, as in the 2s bands of N, O and F, is left out, so its count can be short.", "Energies are from the valence-band top, and states are counted down to −12 eV, or −17 for Ba 5p. A shell may have gaps between its marks, so its centre is a mean and needn't be a level. Weight in a distant band can pull a mark far out, and the centre too.", "The U lowers the filled states of the shell that it acts on and raises the empty ones, so these figures depend on its size.", "The shares of the highest filled and the lowest empty state are means over any states that are degenerate with them. Those within 0.3 eV can differ, since a flatter band nearby can outweigh that state.", "The rest of the states lies in shells that aren't named, such as most elements' outer s, or in no orbital, as between the atoms. At the lowest empty state it is so large that the named shells are a poor description. Most metals' empty p shells aren't projected on, so their neighbours' counts and shares take in part of that weight.", "The empty d shell of Ba is projected on for the shares, and not for the counts.", "The d shell of Ba is wide enough to take in part of the neighbours' states, so its weight in the filled states can be too high.", "These states are calculated without spin–orbit coupling, which would split Ba 5p.", "The remaining notes are on the crystal's structure and ground state.", "In our tests on oxides, the gap in r²SCAN with a U missed measured ones by 0.5 eV on average, and was about as often too wide as too narrow.", "r²SCAN+U can choose the wrong magnetic order, or give one to a crystal that really has none."], "caution": "The crystal's structure or ground state is in some doubt; see the notes after the results.", "structure": {"cell": {"a": 9.136, "c": 8.683}, "sites": [["Ba", "2a", 0, 0, 0], ["Ba", "2b", "1/3", "2/3", 0.0322], ["Ba", "2b", "1/3", "2/3", 0.538], ["Co", "6c", 0.0132, 0.3279, 0.2219], ["Si", "6c", 0.013, 0.3414, 0.8245], ["O", "6c", 0.0729, 0.3468, 1.0028], ["O", "6c", 0.0852, 0.2367, 0.7289], ["O", "6c", 0.0951, 0.5371, 0.7673], ["O", "6c", 0.1929, 0.7592, 0.3119]], "relaxed_in": "r²SCAN+U (U = 2.3 eV on Co)", "starting_structure": "a calculated one from the Materials Project"}, "values": {"filled_shells": {"Ba 5p": {"electrons_per_atom": 5.9, "centre_eV": -11.21, "lower_mark_eV": -11.3, "upper_mark_eV": -10.3}, "Co 3d": {"electrons_per_atom": 7.2, "centre_eV": -2.45, "lower_mark_eV": -5.2, "upper_mark_eV": -0.1}, "Si 3p": {"electrons_per_atom": 0.9, "centre_eV": -4.5, "lower_mark_eV": -5.8, "upper_mark_eV": -2.3}, "O 2p": {"electrons_per_atom": 5.3, "centre_eV": -3.04, "lower_mark_eV": -5.8, "upper_mark_eV": -1.0}}, "shares_within_0.3_eV_of_the_valence_band_top_percent": {"Co 3d": 66, "O 2p": 31, "Ba 5d": 1, "the rest": 1}, "shares_within_0.3_eV_of_the_conduction_band_bottom_percent": {"Co 3d": 75, "Ba 5d": 9, "O 2p": 6, "Si 3p": 1, "the rest": 8}, "shares_of_the_highest_filled_state_percent": {"Co 3d": 61, "O 2p": 37, "Ba 5d": 1, "the rest": 1}, "shares_of_the_lowest_empty_state_percent": {"Co 3d": 13, "Ba 5d": 5, "O 2p": 3, "Si 3p": 1, "the rest": 78}}, "ground_state": {"method": "r²SCAN+U", "program": "our DFT code", "energy_above_hull_meV_per_atom": 17, "magnetic_order": "antiferromagnetic", "kind_of_order_is_decided_in_this_method": false}, "notes_on_the_results": {"notes": ["The highest energy at which Ba 5p holds most of the states is −10.98 eV, and the next band begins 4.00 eV above that.", "The remaining notes are on the crystal's structure and ground state.", "The magnetic order is undecided, since the lowest states are too close to rank with confidence.", "The electrons with a U may settle in several states, and this is the lowest that a search found in this cell."]}, "run_times": {"this_property": ["Our DFT code, r²SCAN+U single point with density of states, 2 runs (42 atoms, 48 k-points, 7×7×7 k-mesh for the density of states, spin-polarised): 15 to 20 min each on 16 vCPUs (AMD EPYC).", "Of these, the runs added for the analysis of the shells (methods run: r²SCAN+U) used 5.2 vCPU-hours.", "Of these, the runs added for the analysis of the band edges (methods run: r²SCAN+U) used 4.0 vCPU-hours.", "A calculation may also rest on runs that weren't added for it."]}}